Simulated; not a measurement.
{"material": "Fm-3m Ir(111) on Im-3m Ta(111)", "family": "joints between two conductors", "design": {"substrate": "Ta", "film": "Ir", "fit": 1}, "method": "One abrupt interface between two stoichiometric slabs in vacuum, at 0 K, with the film strained to the substrate. Indices are on the axes of each space group's standard setting. Each crystal was relaxed beforehand in r²SCAN+rVV10 in VASP. The learned potential PET-MAD ranked its faces and endings, and with D3 chose the arrangement, and but for magnetic metals and some other magnets set the film's thinning and inner displacements and each slab's far face, which DFT holds as they are. r²SCAN+rVV10 in our DFT code (PAW, 480 eV, dipole correction) relaxed up to 6 Å on each side of the interface, and the same atoms of each slab alone, for up to three pairs of endings. The values are those of the pair with the highest work of separation less the cost of its two cuts, which is the potential's less what the bare slabs gain in DFT.", "check_against_measurements": {"summary": "The works were compared with published values for 30 pairs. The 6 pairs of solid elements, whose values rest on estimated surface energies, were 0.27 J/m² off (root mean square), but the 24 of a metal on a carbide, nitride or boride, mostly measured as liquid drops and then raised by 28% (the median by which the solid metals' calculated surface energies exceed their liquids' measured surface tensions), were 1.3 J/m² too high on average, and their differences hardly beat predicting none (1.15 against 1.26 J/m²). The work functions of 41 faces, nearly all of elements, were 0.31 eV off, and 0.11 eV too low on average. Works between other compounds, and the distance, are unchecked. About a fifth of the library was added after this comparison: most of its magnets, ordered alloys and semimetals, every crystal of over 24 atoms, and those with Pr, Nd or a noble gas.", "properties": {"work of separation": {"bar": "missed, with an error in a change of 1.18 J/m², against a bar of 0.45 and 1.44 for predicting no change", "least_change_taken_as_resolved": "1.45 J/m²"}, "contact potential": {"bar": "missed, with an error in a change of 0.41 eV, against a bar of 0.30 and 0.82 for predicting no change", "least_change_taken_as_resolved": "0.45 eV"}}}, "warnings": ["Nothing tests how far the two crystals would react in time, or whether this interface could be grown. Other faces, endings or oxygen contents can give very different values."], "substrate": {"formula": "Ta", "space_group": "Im-3m", "lattice_lengths_A": [3.294, 3.294, 3.294], "face": "(111)", "cells_in_the_ending": 1, "outer_planes_before_relaxing": "Ta, Ta at 1.0 Å, Ta at 1.9 Å, Ta at 2.9 Å", "bare_work_function_eV": 3.94}, "film": {"formula": "Ir", "space_group": "Fm-3m", "lattice_lengths_A": [3.833, 3.833, 3.833], "face": "(111)", "cells_in_the_ending": 1, "outer_planes_before_relaxing": "Ir, Ir at 2.2 Å", "note": "The lattice lengths are the unstrained crystal's, and the bare levels the strained film's.", "bare_work_function_eV": 5.63}, "fit": "3 cells of Ir(111) on 1 of Ta(111), with [11-2] along [10-1], in 18.8 Å² and 31 atoms; the film is strained by −0.8% and −0.8% in the plane and +0.5% along its normal", "values": {"work_of_separation_J_per_m2": 5.45, "shortest_distance_across_A": 2.48, "contact_potential_eV": 1.69}, "standard_errors": {}, "definitions": {"work_of_separation_J_per_m2": "The energy to part the interface into two relaxed slabs, with the film still strained.", "shortest_distance_across_A": "The shortest distance between an atom of the substrate and one of the film.", "contact_potential_eV": "The film's work function less the substrate's, on the bare faces that join."}, "search": ["the learned potential PET-MAD, with D3's dispersion, relaxed 32 placings, and has a work of separation of 5.68 J/m² for this one"], "other_endings": [], "bonding": "shortest distance across 2.48 Å (Ir–Ta, the film's atom first); contacts within 1.17 times their covalent radii and 0.7 Å of both atoms' shortest: Ir–Ta 31.9 per nm² at 2.48–3.05 Å", "structure": {"cell_A": [[4.658, 0.0, 0.0], [-2.329, 4.034, 0.0], [0.0, 0.0, 38.4]], "symbols": "Ta Ta Ta Ta Ta Ta Ta Ta Ta Ta Ta Ta Ta Ir Ir Ir Ir Ir Ir Ir Ir Ir Ir Ir Ir Ir Ir Ir Ir Ir Ir", "substrate_atoms": 13, "positions_from_the_learned_potential_A": [[0.0, 0.0, 7.23], [2.34, 1.34, 7.97], [0.01, 2.69, 8.72], [0.0, 0.0, 9.83], [2.33, 1.35, 10.73], [0.0, 2.69, 11.69], [0.0, 0.0, 12.64], [2.33, 1.34, 13.6], [-0.0, 2.68, 14.55], [2.33, 4.02, 15.42], [2.34, 1.32, 16.56], [0.04, 2.65, 17.46], [-2.25, 3.95, 18.1], [-0.29, 1.87, 31.17], [0.49, 0.53, 28.99], [1.26, 1.88, 26.78], [-0.29, 1.88, 24.55], [0.5, 0.56, 22.29], [1.26, 1.81, 19.72], [2.04, 3.22, 31.17], [2.82, 1.88, 28.99], [-1.07, 3.22, 26.78], [2.04, 3.23, 24.56], [2.81, 1.91, 22.37], [-1.03, 3.11, 20.15], [2.04, 0.53, 31.17], [0.49, 3.22, 28.99], [3.59, 0.53, 26.78], [2.03, 0.53, 24.54], [0.51, 3.22, 22.36], [3.48, 0.5, 20.17]], "relaxed_positions_A": [[0.0, 0.0, 7.23], [2.34, 1.34, 7.97], [0.01, 2.69, 8.72], [0.0, 0.0, 9.83], [2.33, 1.35, 10.73], [0.0, 2.69, 11.69], [0.0, 0.0, 12.64], [2.32, 1.36, 13.59], [-0.01, 2.71, 14.52], [2.32, 4.06, 15.4], [2.35, 1.37, 16.53], [0.05, 2.7, 17.49], [-2.22, 4.02, 18.07], [-0.37, 1.85, 31.13], [0.41, 0.51, 28.95], [1.18, 1.86, 26.74], [-0.36, 1.86, 24.52], [0.4, 0.53, 22.28], [1.17, 1.88, 19.84], [1.96, 3.2, 31.13], [2.74, 1.85, 28.95], [-1.14, 3.2, 26.74], [1.97, 3.21, 24.51], [2.73, 1.86, 22.33], [-1.14, 3.12, 20.14], [1.96, 0.51, 31.13], [0.41, 3.2, 28.95], [3.51, 0.51, 26.74], [1.96, 0.51, 24.52], [0.44, 3.19, 22.3], [3.36, 0.51, 20.05]], "largest_force_eV_per_A": 0.066}, "run_times": ["structure search with the learned potential PET-MAD and D3 (31 atoms): 81 s on 16 vCPUs (AMD EPYC).", "r²SCAN+rVV10 relaxation of a slab in our DFT code, 3 runs (13 to 31 atoms): 19 to 89 s each on 16 vCPUs (AMD EPYC).", "r²SCAN+rVV10 single point of a slab in our DFT code, 3 runs (13 to 31 atoms): 10 to 70 s each on 16 vCPUs (AMD EPYC, Intel Xeon)."]}